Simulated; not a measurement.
{"material": "amorphous SiO₂/largely crystalline HfO₂ with an oxide layer of 75% Th and 25% Ba", "family": "dipole layers between amorphous silica and largely crystalline hafnia", "design": {"dopant": "Th", "codopant": "Ba", "share": 25}, "added_cations_1e14_per_cm2": {"Ba": 1.81, "Th": 5.44}, "method": "Learned potentials made this structure. NEP89 quenched the two films, and PET-MAD relaxed them, and then, with every mass set to 25 u, melted the middle of the stack at 5000 K, held it at 3200 K for 4.5 ps, cooled it to 1400 K in 9 ps and then to 100 K, and relaxed it. r²SCAN at 500 eV (PAW, Γ point, dipole correction) then relaxed it for up to 12 steps, towards 0.12 eV/Å. Atoms tagged 0 stayed where the potentials put them, and those tagged 2 moved as one body. The undoped stacks' and crystalline oxides' values were calculated beforehand in the DFT code, with the same PAW files. A threshold shift is the vacuum step of a blank, which is the same stack with a layer of HfO₂, less this stack's.", "check_against_measurements": "This method missed its check: for six elements, differences between mean shifts were 0.32 V off, where 0.25 was allowed and predicting no change gives 0.44. That supports a large change's direction, and not its size. The other quantities are unchecked. No measured shift was compared for Ba. No measured shift was compared for Th.", "limits": "There is no silicon channel, gate metal or fixed charge, and the layer was put at the interface by hand. The potentials have no explicit long-range electrostatics. PET-MAD's energies favour large dipoles more than r²SCAN's do, so it probably exaggerates differences between layers. The slab's free faces can set its gap. The melt's height is fixed by an assumed volume for each oxide, which the added thickness mostly repeats.", "note": "This is one small glass. Its step scatters from glass to glass by 0.6 to 1.2 V, depending on the layer, so only the mean of many is a prediction. A state's shares are as the DFT code divides it among the atoms, and another division would give other shares.", "zero_of_the_shifts": "The blank only adds HfO₂ to HfO₂, which should shift nothing, yet its vacuum step lies 0.26 ± 0.05 V from that of the stack with no layer, for an unknown cause. So the zero of these shifts is unsure by about that much, and those from the blank were mostly more negative than the measured ones.", "threshold_shift_of_all_cells_V": {"mean": -0.793, "standard_error": 0.072, "cells": 128, "mean_from_the_stack_with_no_layer": -0.529}, "r2SCAN": {"vacuum_step_hafnia_less_silica_eV": -1.099, "slab_gap_eV": 3.907, "highest_filled_state_shares": {"O": 0.95, "Si": 0.0, "Hf": 0.02, "Th": 0.02, "Ba": 0.0}, "lowest_empty_state_shares": {"O": 0.39, "Si": 0.0, "Hf": 0.6, "Th": 0.0, "Ba": 0.0}, "threshold_shift_V": -0.519, "largest_force_left_eV_per_angstrom": 0.1, "dopants": {"Ba": {"effective_coordination_number": 4.66, "oxygen_bond_angstrom": 2.695, "share_of_its_oxygens_on_Si": 0.7, "share_of_its_oxygens_on_Hf": 0.4}, "Th": {"effective_coordination_number": 5.78, "oxygen_bond_angstrom": 2.345, "share_of_its_oxygens_on_Si": 0.29, "share_of_its_oxygens_on_Hf": 0.71}}, "Si_O_Si_bridges": 41, "oxygens_on_one_Si": 14, "O_O_bonds": 0}, "structure_from_the_learned_potentials": {"cell_angstrom": [10.5, 10.5, 30.0], "elements": "O O O O O O Si Si O Si Si O Si Si O O O Si O O O O O Si O Si O O O O O O Si O O Si Si Si O Si O O O O Si O O O Si O O Si Si Si O Si O O O Si O Si O O O Si O O O Si O O O Hf O Hf O O Hf O O O O O Hf Hf O O O O O O Hf O Hf O O O O Hf O O O O O O Hf Hf Hf Hf O O Hf O O O Hf Hf O O O Hf O O O Hf Hf Hf O Hf O O O Hf Hf O O Hf O O O O O Hf Th O Ba O Th Ba O Th Th O O Th O O O O O O O O Th O", "tags": "0100101101011100000011111000011001011101100101010000111000100011111111112112211222121222121121121111222111121211222221222121222221211211121121111111111111111111111111", "positions_angstrom": [[6.141, 8.973, 7.431], [8.201, 2.82, 13.46], [9.391, 1.949, 9.191], [10.166, 5.298, 6.385], [0.098, 3.845, 12.933], [6.963, 2.756, 8.544], [8.308, 3.204, 9.341], [7.29, 10.189, 11.835], [1.742, 6.793, 5.613], [4.763, 8.942, 10.613], [8.683, 5.002, 6.991], [8.758, 0.112, 11.228], [7.079, 2.718, 12.266], [6.768, 8.154, 13.967], [5.403, 3.307, 6.586], [3.148, 7.397, 7.79], [1.824, 9.548, 8.114], [3.17, 6.574, 6.385], [3.683, 3.306, 8.564], [4.172, 9.455, 9.18], [6.662, 7.074, 12.715], [10.266, 2.323, 20.305], [10.431, 1.439, 15.081], [3.467, 3.433, 10.197], [4.717, 7.284, 10.456], [0.199, 6.823, 6.135], [8.494, 9.266, 6.707], [4.538, 7.1, 5.657], [6.724, 8.22, 5.136], [3.806, 2.021, 10.798], [1.665, 0.173, 18.971], [7.877, 6.436, 6.77], [0.592, 8.653, 8.701], [2.035, 3.843, 10.959], [10.077, 9.801, 9.184], [9.034, 0.407, 9.639], [0.818, 4.585, 11.691], [5.271, 4.732, 16.485], [7.638, 0.006, 8.945], [7.766, 6.353, 11.779], [6.886, 5.831, 10.519], [3.407, 5.007, 6.637], [8.854, 4.558, 8.564], [1.072, 6.203, 12.167], [5.357, 8.448, 6.074], [8.409, 5.223, 12.689], [4.016, 9.436, 6.416], [7.528, 9.44, 13.255], [8.147, 7.855, 5.925], [7.968, 3.675, 6.306], [6.979, 1.038, 6.598], [7.304, 10.127, 7.419], [0.037, 6.689, 10.942], [5.338, 5.86, 9.998], [5.263, 8.243, 14.477], [4.506, 4.257, 7.552], [0.11, 7.644, 7.537], [5.345, 5.358, 8.466], [5.517, 3.578, 15.391], [3.329, 9.028, 7.865], [9.567, 7.525, 5.157], [6.842, 2.643, 6.934], [7.861, 3.202, 10.895], [6.587, 1.127, 12.11], [0.836, 7.736, 10.026], [9.422, 0.96, 16.313], [4.359, 4.748, 10.689], [6.364, 9.288, 10.865], [9.062, 7.297, 11.339], [9.13, 4.144, 13.683], [10.324, 5.128, 10.489], [7.817, 0.79, 16.207], [10.486, 3.637, 24.862], [3.728, 9.314, 15.399], [3.221, 1.086, 16.692], [10.484, 10.327, 23.337], [5.234, 9.209, 23.05], [1.892, 5.59, 18.907], [6.784, 4.015, 19.37], [5.233, 6.487, 22.85], [5.235, 3.957, 23.04], [6.982, 3.638, 24.86], [9.872, 1.965, 17.526], [8.734, 9.212, 23.044], [8.776, 1.009, 20.707], [6.984, 5.076, 23.331], [10.486, 6.443, 24.802], [10.482, 1.194, 24.814], [0.024, 10.471, 21.267], [1.733, 9.207, 23.045], [0.031, 5.259, 21.205], [10.448, 6.768, 16.868], [1.733, 7.735, 24.434], [4.937, 3.192, 20.285], [3.57, 4.35, 19.405], [8.735, 3.962, 23.048], [4.93, 9.386, 17.121], [7.893, 7.565, 14.978], [5.336, 5.583, 19.262], [5.444, 6.806, 20.771], [5.242, 1.236, 22.853], [8.734, 6.49, 22.848], [3.481, 8.883, 24.864], [6.68, 5.455, 16.915], [4.327, 3.955, 17.609], [2.219, 8.283, 19.842], [1.887, 2.028, 15.531], [1.734, 2.488, 24.439], [8.77, 6.274, 20.688], [5.233, 7.736, 24.437], [7.325, 2.432, 20.541], [8.782, 10.263, 19.133], [10.486, 5.074, 23.331], [3.484, 6.44, 24.806], [1.738, 6.484, 22.848], [10.482, 8.884, 24.861], [3.484, 10.321, 23.336], [8.426, 6.336, 16.412], [6.983, 6.444, 24.805], [6.984, 8.885, 24.863], [8.735, 1.242, 22.853], [5.406, 1.322, 20.752], [1.736, 3.955, 23.044], [6.847, 2.824, 17.889], [3.485, 3.635, 24.861], [3.485, 5.073, 23.331], [8.733, 7.74, 24.433], [5.236, 2.49, 24.435], [3.486, 1.193, 24.805], [3.456, 9.61, 18.723], [1.73, 1.235, 22.856], [6.928, 10.465, 21.175], [8.276, 7.814, 17.806], [6.984, 10.327, 23.338], [1.577, 1.208, 20.658], [3.497, 0.397, 21.082], [3.451, 5.642, 21.119], [8.734, 2.489, 24.439], [7.257, 7.664, 20.415], [10.221, 7.554, 20.16], [6.988, 1.195, 24.813], [2.164, 2.938, 19.696], [8.645, 4.977, 19.088], [1.582, 6.648, 20.68], [6.824, 9.186, 18.671], [6.976, 5.259, 21.248], [0.258, 9.314, 14.023], [2.454, 8.604, 17.227], [5.614, 1.565, 16.567], [4.365, 5.398, 13.371], [3.982, 9.607, 11.83], [0.168, 3.686, 18.539], [2.076, 6.29, 16.436], [2.418, 7.718, 14.799], [2.858, 2.817, 14.031], [0.101, 8.914, 18.371], [4.237, 5.866, 15.93], [10.046, 9.928, 16.503], [5.029, 0.382, 14.692], [2.405, 0.073, 14.359], [9.191, 4.793, 15.151], [1.458, 3.809, 16.597], [5.674, 3.355, 12.61], [4.84, 8.414, 19.739], [4.059, 1.246, 12.862], [5.178, 0.539, 18.941]]}, "structure_after_r2SCAN": {"cell_angstrom": [10.5, 10.5, 30.0], "elements": "O O O O O O Si Si O Si Si O Si Si O O O Si O O O O O Si O Si O O O O O O Si O O Si Si Si O Si O O O O Si O O O Si O O Si Si Si O Si O O O Si O Si O O O Si O O O Si O O O Hf O Hf O O Hf O O O O O Hf Hf O O O O O O Hf O Hf O O O O Hf O O O O O O Hf Hf Hf Hf O O Hf O O O Hf Hf O O O Hf O O O Hf Hf Hf O Hf O O O Hf Hf O O Hf O O O O O Hf Th O Ba O Th Ba O Th Th O O Th O O O O O O O O Th O", "tags": "0100101101011100000011111000011001011101100101010000111000100011111111112112211222121222121121121111222111121211222221222121222221211211121121111111111111111111111111", "positions_angstrom": [[6.141, 8.973, 7.431], [8.364, 2.752, 13.431], [9.391, 1.949, 9.191], [10.166, 5.298, 6.385], [0.231, 3.79, 12.86], [6.963, 2.756, 8.544], [8.314, 3.198, 9.338], [7.385, 10.123, 11.845], [1.742, 6.793, 5.613], [4.814, 8.921, 10.601], [8.683, 5.002, 6.991], [8.817, 0.089, 11.211], [7.198, 2.656, 12.287], [7.005, 8.086, 14.02], [5.403, 3.307, 6.586], [3.148, 7.397, 7.79], [1.824, 9.548, 8.114], [3.17, 6.574, 6.385], [3.683, 3.306, 8.564], [4.172, 9.455, 9.18], [6.795, 7.002, 12.781], [10.747, 2.206, 20.382], [10.761, 1.375, 15.11], [3.558, 3.401, 10.214], [4.775, 7.269, 10.426], [0.199, 6.823, 6.135], [8.494, 9.266, 6.707], [4.538, 7.1, 5.657], [6.724, 8.22, 5.136], [3.905, 2.001, 10.836], [2.138, 0.072, 19.062], [7.877, 6.436, 6.77], [0.592, 8.653, 8.701], [2.128, 3.844, 10.925], [10.077, 9.801, 9.184], [9.04, 0.408, 9.632], [0.912, 4.583, 11.64], [5.727, 4.641, 16.536], [7.638, 0.006, 8.945], [7.853, 6.298, 11.784], [6.944, 5.809, 10.53], [3.407, 5.007, 6.637], [8.854, 4.558, 8.564], [1.124, 6.197, 12.146], [5.357, 8.448, 6.074], [8.54, 5.156, 12.648], [4.016, 9.436, 6.416], [7.69, 9.366, 13.238], [8.147, 7.855, 5.925], [7.968, 3.675, 6.306], [6.979, 1.038, 6.598], [7.304, 10.127, 7.419], [0.092, 6.677, 10.919], [5.396, 5.837, 10.009], [5.546, 8.223, 14.617], [4.506, 4.257, 7.552], [0.11, 7.644, 7.537], [5.345, 5.358, 8.466], [5.972, 3.501, 15.429], [3.329, 9.028, 7.865], [9.567, 7.525, 5.157], [6.842, 2.643, 6.934], [7.896, 3.178, 10.892], [6.699, 1.067, 12.135], [0.88, 7.74, 10.012], [9.83, 0.853, 16.374], [4.469, 4.7, 10.716], [6.421, 9.256, 10.872], [9.115, 7.261, 11.308], [9.285, 4.086, 13.637], [10.43, 5.124, 10.427], [8.227, 0.635, 16.289], [10.975, 3.535, 24.924], [4.044, 9.328, 15.532], [3.598, 0.899, 16.709], [10.973, 10.226, 23.399], [5.723, 9.107, 23.112], [2.369, 5.48, 18.962], [7.254, 3.896, 19.391], [5.723, 6.385, 22.912], [5.724, 3.856, 23.102], [7.471, 3.536, 24.922], [10.336, 1.832, 17.587], [9.223, 9.111, 23.106], [9.256, 0.893, 20.773], [7.473, 4.974, 23.393], [10.976, 6.342, 24.864], [10.971, 1.092, 24.876], [0.508, 10.356, 21.33], [2.222, 9.106, 23.107], [0.507, 5.142, 21.275], [10.859, 6.624, 16.839], [2.222, 7.633, 24.496], [5.421, 3.09, 20.35], [4.055, 4.233, 19.468], [9.224, 3.861, 23.11], [5.352, 9.309, 17.2], [8.192, 7.514, 14.976], [5.808, 5.48, 19.312], [5.93, 6.679, 20.831], [5.731, 1.135, 22.915], [9.223, 6.388, 22.91], [3.97, 8.782, 24.926], [7.128, 5.37, 16.98], [4.829, 3.826, 17.675], [2.707, 8.173, 19.957], [2.217, 1.915, 15.621], [2.223, 2.387, 24.501], [9.241, 6.154, 20.745], [5.722, 7.635, 24.499], [7.806, 2.308, 20.561], [9.243, 10.16, 19.191], [10.975, 4.972, 23.393], [3.974, 6.339, 24.868], [2.228, 6.383, 22.91], [10.971, 8.783, 24.923], [3.973, 10.22, 23.398], [8.824, 6.289, 16.393], [7.472, 6.342, 24.867], [7.474, 8.784, 24.925], [9.224, 1.14, 22.915], [5.902, 1.224, 20.816], [2.225, 3.854, 23.106], [7.313, 2.716, 17.914], [3.974, 3.533, 24.923], [3.974, 4.972, 23.393], [9.222, 7.638, 24.495], [5.725, 2.388, 24.497], [3.976, 1.091, 24.867], [3.932, 9.507, 18.836], [2.219, 1.134, 22.918], [7.417, 10.361, 21.248], [8.734, 7.735, 17.82], [7.473, 10.226, 23.4], [2.063, 1.112, 20.736], [3.984, 0.279, 21.152], [3.937, 5.52, 21.18], [9.224, 2.388, 24.502], [7.74, 7.543, 20.459], [10.707, 7.387, 20.15], [7.478, 1.093, 24.875], [2.645, 2.833, 19.767], [9.114, 4.853, 19.162], [2.059, 6.532, 20.74], [7.268, 9.08, 18.719], [7.451, 5.142, 21.308], [0.626, 9.148, 14.094], [2.868, 8.512, 17.349], [6.044, 1.486, 16.565], [4.548, 5.29, 13.456], [4.044, 9.563, 11.837], [0.626, 3.58, 18.632], [2.515, 6.223, 16.548], [2.77, 7.676, 14.905], [3.137, 2.773, 14.14], [0.556, 8.868, 18.458], [4.668, 5.758, 16.0], [10.505, 9.836, 16.547], [5.333, 0.358, 14.707], [2.694, 0.038, 14.409], [9.423, 4.74, 15.088], [1.884, 3.698, 16.71], [5.797, 3.281, 12.654], [5.325, 8.296, 19.806], [4.247, 1.176, 12.904], [5.646, 0.448, 19.013]]}, "run_times": ["melt and quench of 2 cells with the learned potential PET-MAD, 64 runs (166 atoms): 2,287 to 4,981 s each on 4 vCPUs (AMD EPYC, Intel Xeon).", "r²SCAN relaxation, 128 runs (166 atoms): 161 to 1,592 s each on 16 vCPUs (AMD EPYC, Intel Xeon).", "HSE06 single point, 4 runs (166 atoms): 442 to 631 s each on 16 vCPUs (AMD EPYC)."]}